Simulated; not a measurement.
{"formula": "AgC3O4N", "space_group": "Pbca", "property": "band gap", "method": {"name": "HSE06, without phonons or spin–orbit coupling, but for the values that name the coupling", "program": "dft", "known_error": "In our tests on 80 compounds of Cu or Ag, HSE06 missed the measured gap by 0.35 eV on average, and was usually too narrow."}, "structure": {"cell": {"a": 7.051, "b": 15.008, "c": 7.672}, "sites": [["Ag", "8c", 0.0802, 0.2083, 0.1002], ["C", "8c", 0.0145, 0.5956, 0.0377], ["C", "8c", 0.0707, 0.0296, 0.3304], ["C", "8c", 0.0768, 0.5628, 0.8742], ["O", "8c", 0.0155, 0.6748, 0.0843], ["O", "8c", 0.1312, 0.6089, 0.5929], ["O", "8c", 0.1366, 0.0616, 0.1959], ["O", "8c", 0.2319, 0.6928, 0.8045], ["N", "8c", 0.1504, 0.6234, 0.7502]], "relaxed_in": "r²SCAN", "starting_structure": "a measured one from the Crystallography Open Database"}, "values": {"band_gap_eV": 2.46, "gap_type": "direct", "valence_top_at": "Γ", "conduction_bottom_at": "Γ", "least_direct_gap_eV": 2.46, "band_gap_with_spin_orbit_eV": 2.44}, "ground_state": {"method": "r²SCAN", "program": "dft", "energy_above_hull_meV_per_atom": 613, "band_gap_eV": 1.32, "magnetic_order": "none"}, "notes_on_the_results": {"notes": ["The gap with spin–orbit coupling is HSE06's, less the 0.02 eV that the coupling takes from the gap in r²SCAN on this structure."]}, "run_times": {"this_property": ["HSE06 single point with band energies (72 atoms, 12 k-points, bands at 6 k-points): 74 s on 32 vCPUs (AMD EPYC).", "r²SCAN+SOC single point with band energies (72 atoms, 18 k-points, with a search for the band edges over many further k-points): 79 s on 16 vCPUs (AMD EPYC).", "Together these used 61 vCPU-minutes.", "Of these, the runs added for a study of the band edges with spin–orbit coupling (methods run: r²SCAN+SOC) used 21 vCPU-minutes.", "A calculation may also rest on runs that weren't added for it."]}}